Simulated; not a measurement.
{"formula": "Cs3Dy3ZrS8", "space_group": "R-3m", "property": "electric field gradients and quadrupole couplings", "method": {"name": "r²SCAN+rVV10", "program": "our DFT code", "known_error": "In our tests on 74 crystals, 83 quadrupole couplings of various elements lay typically 10% from the measured ones, and within 25% four times in five, though small ones can be far off."}, "notes": ["The gradients are for atoms at rest. Vzz is the tensor's principal value of largest size. A coupling is the size of eQVzz/h, for the isotope's tabulated quadrupole moment Q (Stone, IAEA, INDC(NDS)-0833, 2021). A site's number counts its element's sites in the structure's order.", "Any hyperfine field from the 4f moments of Dy is left out.", "The remaining notes are on the crystal's structure and ground state.", "Dy is calculated as trivalent, with its 4f electrons held in the core, so their moment and levels are left out. Its PAW file is pslibrary's, regenerated with an added f projector that was set by agreement with VASP.", "The gap in r²SCAN+rVV10 is usually too narrow, but the 4f levels that are left out, above all Pr's and Tb's, can really lie inside a wide gap, and make the real one narrower still."], "structure": {"cell": {"a": 7.906, "c": 24.442}, "sites": [["Cs", "9d", 0.5, 0, 0.5], ["Dy", "9e", 0.5, 0, 0], ["Zr", "3a", 0, 0, 0], ["S", "6c", 0, 0, 0.2727], ["S", "18h", 0.1587, 0.8413, 0.0589]], "relaxed_in": "r²SCAN+rVV10", "starting_structure": "a calculated one from the Alexandria database"}, "values": {"sites": {"Cs": {"Vzz_1e21_V_per_m2": -16.6, "asymmetry": 0.39, "isotope": "133Cs", "quadrupole_coupling_size_MHz": 1.38, "highest_NQR_line_MHz": 0.291}, "Dy": {"Vzz_1e21_V_per_m2": null}, "Zr": {"Vzz_1e21_V_per_m2": 1.31, "asymmetry": 0.0, "isotope": "91Zr", "quadrupole_coupling_size_MHz": 5.57, "highest_NQR_line_MHz": 1.67}, "S1": {"Vzz_1e21_V_per_m2": 0.66, "asymmetry": 0.0, "Vzz_axis": "along c", "isotope": "33S", "quadrupole_coupling_size_MHz": 1.12, "highest_NQR_line_MHz": 0.558}, "S2": {"Vzz_1e21_V_per_m2": 1.78, "asymmetry": 0.22, "Vzz_axis": "at 13° to its shortest bond (to Zr)", "isotope": "33S", "quadrupole_coupling_size_MHz": 2.98, "highest_NQR_line_MHz": 1.5}}}, "ground_state": {"method": "r²SCAN+rVV10", "program": "our DFT code", "energy_above_hull_meV_per_atom": 4, "magnetic_order_without_4f_moments": "none"}, "notes_on_the_results": {"notes": ["In 10²¹ V/m², Vzz comes out as +5.91 (asymmetry 0.39) at Dy. That isn't given as a value, since the 4f electrons are frozen as a round shell, which leaves out their own gradient.", "By Löwdin's projections, S1's p orbital along the axis of Vzz holds 1.57 electrons, and the two across it 1.60 each on average; S2's p orbital along the axis of Vzz holds 1.58 electrons, and the two across it 1.59 each on average. These counts move charge from anions to cations, so they compare only between sites with like neighbours, and to about 0.03 electron. In our tests an imbalance of under 0.2 electron followed the gradient poorly."]}, "run_times": {"this_property": ["Our DFT code, r²SCAN+rVV10 single point with electric field gradients (15 atoms, 108 k-points): 44 s on 4 vCPUs (Intel Xeon).", "Our DFT code, r²SCAN+rVV10 single point (15 atoms, 108 k-points): 51 s on 4 vCPUs (Intel Xeon).", "Together these used 6.3 vCPU-minutes."]}}